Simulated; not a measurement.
{"formula": "AgBSe2", "space_group": "P2_1", "property": "effective masses", "method": {"name": "r²SCAN+rVV10 without spin–orbit coupling or phonons, as the bare bands' conductivity masses, averaged over each edge's carriers at 300 K", "program": "The DFT code and BoltzTraP2 26.3.1", "known_error": "In our tests against HSE06 with spin–orbit coupling, r²SCAN's mean masses were 8% off for the electrons of 12 semiconductors and 13% off for the holes of nine, which were mostly too light."}, "notes": ["The layers lie in the bc plane.", "A carrier's mass is the harmonic mean over directions.", "The distance to the next band is the least at one k-point, among the states within 0.1 eV of the edge.", "Coordinates of k are in the reciprocal axes of the conventional cell.", "The remaining notes are on the crystal's structure and ground state.", "r²SCAN+rVV10 puts Cu's and Ag's filled d levels too high, so such a compound's gap is typically 0.6 to 1.1 eV too narrow, and can close."], "caution": "The crystal's structure or ground state is in some doubt; see the notes after the results.", "values": {"electron_mass_mₑ": 0.75, "electron_masses_by_direction_mₑ": {"at 14° from [101]": 0.41, "along b": 0.69, "at 20° from a": 6.6}, "electron_mass_within_layers_mₑ": 0.57, "electron_density_of_states_mass_mₑ": 1.5, "effective_density_of_conduction_states_at_300_K_per_cm3": 4.6e+19, "conduction_bottom_at": "zone-boundary point k = (0.5, 0, −0.5)", "distance_to_the_next_conduction_band_eV": 1.21, "hole_mass_mₑ": 1.7, "hole_masses_by_direction_mₑ": {"along b": 1.0, "at 2° from [10−1]": 2.1, "at 14° from [101]": 3.9}, "hole_mass_within_layers_mₑ": 1.4, "hole_density_of_states_mass_mₑ": 2.8, "effective_density_of_valence_states_at_300_K_per_cm3": 1.2e+20, "valence_top_at": "zone-boundary point k = (0.5, 0, −0.5)", "distance_to_the_next_valence_band_eV": 0.37}, "structure": {"cell": {"a": 5.525, "b": 4.238, "c": 7.32, "beta": 94.06}, "sites": [["Ag", "2a", 0.0742, 0, 0.1395], ["B", "2a", 0.0904, 0.8526, 0.6363], ["Se", "2a", 0.2084, 0.6208, 0.4152], ["Se", "2a", 0.3079, 0.8602, 0.8522]], "relaxed_in": "r²SCAN+rVV10", "starting_structure": "a calculated one from the Alexandria database"}, "ground_state": {"method": "r²SCAN+rVV10", "program": "dft", "energy_above_hull_meV_per_atom": 104, "magnetic_order": "none"}, "notes_on_the_results": {"notes": ["The remaining notes are on the crystal's structure and ground state.", "Another structure of this formula, one built by analogy with a form of CuBSe₂, in space group I-42d, lies 58 meV per atom below the crystal."]}, "run_times": {"this_property": ["r²SCAN+rVV10 single point with band energies, 5 runs (8 atoms, 60 k-points): from 7 s (bands at 95 k-points) to 23 s (bands at 320 k-points) on 16 vCPUs (AMD EPYC), summing to 60 s.", "r²SCAN+rVV10 single point with band energies (8 atoms, 60 k-points, bands at 2 k-points): 10 s on 4 vCPUs (AMD EPYC).", "BoltzTraP2, band interpolation and Boltzmann transport (8 atoms, 3 bands, 582 irreducible k-points): 7 s on 4 vCPUs (Intel Xeon).", "Together these used 17 vCPU-minutes."]}}